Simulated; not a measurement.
{"step": "MoCp2Cl2* + SiH3* → MoCp2Cl* + SiH3Cl*", "abbreviations": {"Cp": "cyclopentadienyl, C5H5"}, "face": "Mo(110)", "about": "Part of a network of reactions for the thermal atomic layer deposition of Mo on itself. The slab was cut from the crystal at rev-vdW-DF2's lattice (a = 3.149 Å), and is 6.7 Å thick, with its lowest 50% of atoms held. In rev-vdW-DF2's tests of this slab with Cl, CO and an adatom, a finer k-mesh than the energies' moved an energy of adsorption by up to 0.03 eV (1.5%), a wider cell (where the site was the same) by 0.02 eV (0.8%), and more held layers by 0.02 eV (0.9%), where the percentages are of those energies' mean size. ", "method": "Plane-wave PAW DFT in our DFT code. rev-vdW-DF2 made the structures and vibrations, from starts that learned potentials proposed, and r²SCAN+rVV10, optB88-vdW and RPBE are single points on those structures. optB88-vdW is close kin to rev-vdW-DF2, so their agreement shows little, and RPBE has no dispersion, so it binds large fragments too weakly. A star marks what is adsorbed. Each fragment is alone in its cell on a clean face, where a film that grows is crowded and rough. Energies are electronic, with no zero-point energy unless they say so. The slab is Mo100, with its lowest 50 atoms held, in a cell of 1.75 nm² by 27.5 Å, with a dipole correction. Its k-mesh is 2×2 shifted for structures and 3×3 for energies, which are extrapolated from a Gaussian smearing of 0.2 eV. Each energy had a search for lower electronic states. rev-vdW-DF2's also tested for a magnet, and the other methods have spin only where it found one. Wavenumbers are with the slab held still, so by the reduced mass the stretch of a bond to one of its atoms is too low, by up to about half where that atom is much the lighter. Reactants and products are each at their lowest found, and apart, from runs that aren't among those timed here. For a metal complex that any cycle doses, a whole silane, H2, O2, O3 and N2O, that is only among the forms in which it lands from the gas. Atoms count as bonded within 1.22 times the sum of their covalent radii plus 0.1 Å, and hollows of different stacking aren't told apart.", "search": "The learned potential PET-MAD began 36 scans and 80 guesses with the bonds half made, and refined the lowest. Another learned potential climbed from 32 copies of the lowest tops. A second search began from a low pose of MoCp2Cl2* that DFT had relaxed. DFT tried 2 of the lowest paths, and a lower one may exist. Moves between sites and conformers are taken to be faster than the step. One calculator jumped between all these structures, which is the likely cause of any warning on its trajectory's energy.", "known_errors": ["Against 15 barriers of small molecules on Ru, Rh, Ir and NiAl, derived from measurements (three are those of functionals that match molecular beams, one of them RPBE), the mean absolute error was 0.41 eV (46% of the mean size) in rev-vdW-DF2, 0.50 (55%) in r²SCAN+rVV10, 0.35 (39%) in optB88-vdW and 0.16 (18%) in RPBE. On average rev-vdW-DF2 put the 7 from the gas 0.56 eV (77%) too low, the 5 splittings on the surface 0.29 eV (31%) too low and the 3 recombinations 0.28 eV (22%) too high. In rev-vdW-DF2, 29 differences between them of over 0.2 eV (0.87 on average) were 58% off, and 86% had the right sign. So rev-vdW-DF2 missed our pass mark (0.2 eV and 25%, with differences under 50% off and 85% right in sign). RPBE met it. Trends between faces are barely tested. No measured case had a halogen, a precursor or a large ligand, or was on Mo or a silicide.", "In all 26 whole reactions that were checked against tabulated enthalpies (of metal halides, carbonyls and RuO₄), all four methods put the way from the gaseous precursor to the film too far uphill, by a mean 1.6 to 1.9 eV a molecule (47% to 57% of the mean size). Their spread doesn't show this error, and how it's shared among the steps is unknown.", "A random 162 steps were searched again on PET-MAD alone, about three times as hard and from another seed. In rev-vdW-DF2 its top was over 0.1 eV lower (about 14% of a typical barrier) in 24, and that much higher in 11. Only 10 of the lower ones were converged saddles that lead to the products, and those were at most 0.5 eV lower.", "As a test of the program alone, VASP made r²SCAN+rVV10 single points on the same structures for 1099 steps of smaller fragments without spin. Its barriers differed from our DFT code's by a mean 0.004 eV (0.6% of their mean size), and by at most 0.03."], "outcome": "On the lowest proposed path DFT couldn't converge this step's saddle, so the barrier is only an estimate, which may be too high or too low. The top is no stationary point: DFT relaxed it with its reacting coordinates held where PET-MAD's path was highest, and with springs on any other bond within the adsorbate that was about to part. Its distances from the slab were held too, as a first relaxation slid away from that point or was otherwise unsound. ", "reaction_energy_eV": {"rev-vdW-DF2": -2.3, "r²SCAN+rVV10": -2.43, "optB88-vdW": -2.1, "RPBE": -1.81, "range": "0.62 eV, 29% of their mean size (0.33 eV without RPBE)", "signs": "agree"}, "in_rev-vdW-DF2": {"apart": {"MoCp2Cl2*": "Mo to 1 Mo; C to 2 Mo (×2); C to 1 Mo (×3); H to 1 Mo; Cl to 2 Mo; Cl to 1 Mo", "SiH3*": "Si to 3 Mo; H to 1 Mo (×2)", "MoCp2Cl*": "Mo to 4 Mo; C to 2 Mo (×6); C to 1 Mo (×4); Cl to 3 Mo", "SiH3Cl*": "Si to 3 Mo; H to 1 Mo (×3)"}, "at_the_top": {"bonds_to_the_slab_Å": {"Mo1–Mo(s)": [3.46], "C12–Mo(s)": [2.46, 2.57], "H13–Mo(s)": [2.04], "C14–Mo(s)": [2.16, 2.27, 2.49], "H15–Mo(s)": [1.91], "C18–Mo(s)": [2.32], "C20–Mo(s)": [2.21, 2.49], "Cl22–Mo(s)": [2.74], "Cl23–Mo(s)": [2.52, 2.75, 2.87], "Si24–Mo(s)": [2.44, 2.45, 2.85, 2.92], "H26–Mo(s)": [1.81], "H27–Mo(s)": [1.81]}, "own_bonds_Å": {"Mo1–C2": 2.25, "Mo1–C4": 2.42, "C2–C4": 1.43, "Mo1–C6": 2.42, "C4–C6": 1.41, "Mo1–C8": 2.26, "C6–C8": 1.43, "Mo1–C10": 2.17, "C2–C10": 1.44, "C8–C10": 1.45, "Mo1–C12": 2.17, "C12–H13": 1.15, "Mo1–C14": 2.07, "C12–C14": 1.82, "C14–H15": 1.27, "Mo1–C16": 2.28, "C14–C16": 1.5, "C16–C18": 1.5, "C12–C20": 1.47, "C18–C20": 1.46, "Mo1–Cl22": 2.63, "Mo1–Cl23": 2.71, "Cl22–Si24": 2.62, "Si24–H25": 1.49, "Si24–H26": 1.76, "Si24–H27": 1.76}, "bader_charge_e": -2.28, "bader_charges_e": {"Mo1": 1.33, "C2": -0.14, "C4": -0.1, "C6": -0.1, "C8": -0.15, "C10": -0.15, "C12": -0.38, "C14": -0.72, "C16": -0.14, "C18": -0.2, "C20": -0.27, "Cl22": -0.62, "Cl23": -0.63, "Si24": 1.17}, "work_function_eV": {"clean": 4.84, "with_it": 4.04}, "d_band_centre_of_the_bonded_atoms_when_clean_eV": -0.2, "largest_move_of_a_slab_atom_Å": 0.17}}, "notes": ["MoCp2Cl2* is taken as it lands from the gas, with no full bond from its Mo to the slab. A form with one may be much lower, and may be the one in which it lands on another face.", "Whatever has over nine atoms other than H is in a wider cell than the rest. Each energy is taken against its own cell's clean slab."], "doubts": ["Some of these results are doubtful; see the notes after them."], "notes_on_the_results": {"doubts": ["MoCp2Cl* has a ring that lies on the slab, and holds its Mo by only one carbon, so it's well on the way to splitting."]}, "run_times": ["a search for a fragment's poses with the learned potential PET-MAD (123 atoms): 696 s on 16 vCPUs (AMD EPYC).", "a search for a step's saddles with the learned potential PET-MAD, 2 runs (127 atoms): 3,202 to 3,902 s each on 16 vCPUs (AMD EPYC).", "rev-vdW-DF2 search for a saddle and its ends in our DFT code, with the learned potential PET-MAD choosing the steps, 2 runs (127 atoms): 3,284 to 5,537 s each on 16 vCPUs (AMD EPYC).", "rev-vdW-DF2 relaxation of a slab in our DFT code (100 atoms): 112 s on 16 vCPUs (AMD EPYC).", "rev-vdW-DF2 single point on a slab in our DFT code, with a search for lower electronic states, 2 runs (100 atoms): 46 to 698 s each on 16 vCPUs (AMD EPYC).", "r²SCAN+rVV10 single point on a slab in our DFT code, with a search for lower electronic states, 2 runs (100 to 127 atoms): 342 to 391 s each on 16 vCPUs (AMD EPYC).", "optB88-vdW single point on a slab in our DFT code, with a search for lower electronic states, 2 runs (100 to 127 atoms): 82 to 313 s each on 16 vCPUs (AMD EPYC, Intel Xeon).", "RPBE single point on a slab in our DFT code, with a search for lower electronic states, 2 runs (100 to 127 atoms): 78 to 366 s each on 16 vCPUs (AMD EPYC, Intel Xeon).", "searches for saddles and their ends with a learned potential, and not DFT (127 atoms): 45 s on one shared H100.", "rev-vdW-DF2 relaxation of a held top in our DFT code, with the learned potential PET-MAD choosing the steps (127 atoms): 284 s on 16 vCPUs (Intel Xeon).", "a run of our DFT code that needed more memory (127 atoms): 202 s on 16 vCPUs (AMD EPYC).", "rev-vdW-DF2 single point on a slab in our DFT code, with a search for lower electronic states (127 atoms): 402 s on 32 vCPUs (AMD EPYC).", "rev-vdW-DF2 force constants of an adsorbate by finite differences in our DFT code, 5 runs (127 atoms): 1,215 to 1,711 s each on 16 vCPUs (AMD EPYC, Intel Xeon)."]}